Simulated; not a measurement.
{"material": "Pt(111) on Zr-ended SrZrO₃(101) (orthorhombic perovskite structure)", "family": "metal films on oxides and halides", "design": {"metal": "Pt(111)", "substrate": "SrZrO3(101):Zr"}, "interface": "Pt(111) on Zr-ended SrZrO₃(101) (orthorhombic perovskite structure)", "metal_structure": "fcc", "model": "A clean film on a clean face, at 0 K. It is strained to a common cell with at least six of its atoms to a layer, and never to a smaller one or a multiple of that, even where the two lattices match, so it usually meets the face at many different sites. The work of adhesion is the work to part them, or twice the metal's surface energy if that is less. The contact angle follows from it by the Young–Dupré equation.", "method": "r²SCAN+rVV10 with PAW at 450 eV, in the DFT code. The learned potential PET-MAD searched for the face's reconstruction and the film's placing, and DFT relaxed the lowest that it found, with the ceramic's lower half held and the film's outer layers rigid. There is no dipole correction. Each material's crystal and surface energy, and an insulator's band edges, were calculated once beforehand, and aren't among this design's timed runs.", "check_against_measurements": {"summary": "The work of adhesion was compared with published wetting, mostly read at second hand (Harding 1970, Ogino 1973, Li 1992, Gladkikh 2015, and others). Nearly all is of liquid drops, whose works were divided by 0.78, the median ratio of the liquids' measured tensions to the calculated surface energies. On 46 pairs, changes were 0.73 J/m² off, against 0.84 for predicting none, but changes of substrate alone were no better than predicting none, and Fe, Co and Ni on silica came out about 1 J/m² too low. So the least change is supported only for a change of metal. A single contact angle, fitted to all pairs, does better, at 0.60. Pairs that reacted in the laboratory were left out, though some are allowed here, such as Ti on MgO. The angle was not scored, and the height and the barrier are unchecked. Three pairs that were found later, on Y₂O₃ and BaTiO₃, were missed by 0.4 to 0.6 J/m², and leave those figures nearly as they are. Only 16 of the listed crystals were compared, so the rest are unchecked, as are films of Sb, Bi and compounds.", "properties": {"work of adhesion": {"bar": "missed, with an error in a change of 0.73 J/m² where at most 0.45 was allowed, and 73% of signs right where 80% were needed", "least_change_taken_as_resolved": "0.8 J/m²"}}, "failed": {"a work of adhesion's change between two substrates": "an error in a change of 0.68 J/m², against a bar of 0.45 and 0.60 for predicting no change"}}, "warnings": ["This face's ending names its highest atoms, or an ionic crystal's highest cation, which needn't make up its whole outer plane."], "work_of_adhesion_J_per_m2": 1.45, "work_to_part_J_per_m2": 1.45, "work_to_part_before_sides_relax_J_per_m2": 2.1, "work_to_part_by_PET_MAD_J_per_m2": 0.94, "given_back_as_sides_relax_J_per_m2": {"film": 0.2, "ceramic": 0.44}, "contact_angle_degrees": 108, "metal_surface_energy_J_per_m2": 2.1, "ceramic_surface_energy_mean_of_both_faces_J_per_m2": 1.44, "first_layer_above_highest_ceramic_atom_angstrom": 2.09, "first_layer_to_nearest_ceramic_atom": {"Pt–Sr": {"least_angstrom": 4.26, "mean_angstrom": 4.84, "film_atoms": 21, "film_atoms_near_the_least": 5, "near_means_within_angstrom": 0.35}, "Pt–O": {"least_angstrom": 2.08, "mean_angstrom": 2.9, "film_atoms": 21, "film_atoms_near_the_least": 7, "near_means_within_angstrom": 0.35}, "Pt–Zr": {"least_angstrom": 2.81, "mean_angstrom": 3.15, "film_atoms": 21, "film_atoms_near_the_least": 12, "near_means_within_angstrom": 0.35}}, "in_the_top_angstrom_of_a_cell_of_the_bare_face": "8 O and 4 Zr", "area_angstrom2": 134.3, "film_principal_strains": [0.0206, -0.0609], "angle_as_laid_between_film_shortest_in_plane_bond_and_face_shortest_repeat_degrees": 0.0, "k_mesh": [3, 2, 1], "electron_barrier_with_HSE06_edges_eV": 2.82, "ceramic_HSE06_gap_on_its_mesh_eV": 5.34, "barrier_range_over_the_middle_atoms_eV": 0.8, "barrier_definition": "The bulk's HSE06 conduction edge, lined up on the electrostatic potential at the slab's middle atoms, less the slab's r²SCAN+rVV10 Fermi level. The range is the span of those atoms' line-ups. That span is between single sites of a thin, relaxed slab, and isn't the mean's error. In 173 test designs the innermost atoms alone moved the mean by at most about 0.25 eV.", "bulk_HSE06_and_r2SCAN_edges_seconds_on_16_CPUs": 61, "crystals": ["SrZrO₃ is indexed in Pnma, with a = 5.824 Å, b = 8.187 Å, c = 5.776 Å, as DFT relaxed it. It started from the Crystallography Open Database's entry 1528398, which PET-MAD relaxed first."], "structure_relaxed_by_PET_MAD": {"cell_angstrom": [[0.0, 8.187, 0.0], [-16.406, 0.0, 0.0], [0.0, 0.0, 26.784]], "elements": ["Sr", "Sr", "Sr", "Sr", "O", "O", "O", "O", "O", "O", "O", "O", "Sr", "Sr", "Sr", "Sr", "O", "O", "O", "O", "O", "O", "O", "O", "Zr", "Zr", "Zr", "Zr", "Zr", "Zr", "Zr", "Zr", "O", "O", "O", "O", "O", "O", "O", "O", "Sr", "Sr", "Sr", "Sr", "O", "O", "O", "O", "O", "O", "O", "O", "Sr", "Sr", "Sr", "Sr", "O", "O", "O", "O", "O", "O", "O", "O", "Zr", "Zr", "Zr", "Zr", "Zr", "Zr", "Zr", "Zr", "O", "O", "O", "O", "O", "O", "O", "O", "Pt", "Pt", "Pt", "Pt", "Pt", "Pt", "Pt", "Pt", "Pt", "Pt", "Pt", "Pt", "Pt", "Pt", "Pt", "Pt", "Pt", "Pt", "Pt", "Pt", "Pt", "Pt", "Pt", "Pt", "Pt", "Pt", "Pt", "Pt", "Pt", "Pt", "Pt", "Pt", "Pt", "Pt", "Pt", "Pt", "Pt", "Pt", "Pt", "Pt", "Pt", "Pt", "Pt", "Pt", "Pt", "Pt", "Pt", "Pt", "Pt", "Pt", "Pt", "Pt", "Pt", "Pt", "Pt", "Pt", "Pt", "Pt", "Pt", "Pt", "Pt", "Pt", "Pt", "Pt", "Pt", "Pt", "Pt", "Pt", "Pt", "Pt", "Pt", "Pt", "Pt", "Pt", "Pt", "Pt", "Pt", "Pt", "Pt", "Pt", "Pt", "Pt", "Pt", "Pt"], "positions_angstrom": [[-2.002, 6.142, 5.512], [-10.205, 6.142, 5.512], [-6.499, 6.141, 5.531], [-14.701, 6.141, 5.531], [-3.818, 3.743, 5.502], [-12.02, 3.743, 5.502], [-3.817, 0.35, 5.502], [-12.02, 0.35, 5.502], [-0.202, 4.5, 5.5], [-8.404, 4.5, 5.5], [-0.201, 7.784, 5.501], [-8.404, 7.784, 5.501], [-5.771, 2.047, 5.718], [-13.973, 2.047, 5.718], [-1.976, 2.047, 5.717], [-10.179, 2.047, 5.717], [-7.9, 2.047, 7.051], [-16.103, 2.047, 7.051], [-6.089, 4.44, 7.231], [-14.292, 4.44, 7.231], [-6.089, 7.843, 7.231], [-14.292, 7.843, 7.231], [-3.619, 6.141, 7.321], [-11.822, 6.141, 7.321], [-8.147, 0.014, 7.489], [-16.35, 0.014, 7.489], [-8.147, 4.08, 7.488], [-16.35, 4.08, 7.488], [-4.026, 8.182, 7.489], [-12.229, 8.182, 7.489], [-4.026, 4.1, 7.489], [-12.229, 4.1, 7.489], [-4.418, 2.047, 7.766], [-12.62, 2.047, 7.766], [-1.981, 3.769, 7.832], [-10.184, 3.769, 7.832], [-1.981, 0.325, 7.832], [-10.184, 0.325, 7.832], [-0.16, 6.141, 7.92], [-8.363, 6.141, 7.92], [-6.211, 6.128, 9.444], [-14.267, 6.092, 9.544], [-2.064, 6.129, 9.52], [-10.341, 6.129, 9.605], [-7.788, 3.781, 9.612], [-16.087, 3.669, 9.554], [-7.771, 0.338, 9.619], [-16.0, 0.38, 9.603], [-4.333, 4.451, 9.621], [-12.449, 4.303, 9.557], [-4.372, 7.834, 9.643], [-12.607, 8.035, 9.612], [-1.812, 2.061, 9.702], [-10.152, 2.078, 9.742], [-5.978, 2.066, 9.856], [-14.138, 2.064, 9.763], [-3.845, 2.05, 11.176], [-12.107, 2.059, 11.279], [-1.937, 4.221, 11.061], [-10.162, 4.193, 11.2], [-1.966, 8.071, 11.052], [-10.176, 8.121, 11.185], [-8.035, 6.163, 11.113], [-16.201, 6.142, 11.101], [-3.913, 8.214, 11.598], [-12.205, 8.197, 11.64], [-8.185, -0.055, 11.594], [-16.388, -0.07, 11.554], [-8.188, 4.187, 11.598], [-16.307, 4.145, 11.548], [-3.869, 4.084, 11.587], [-12.239, 4.118, 11.63], [-0.386, 2.043, 11.896], [-8.305, 2.065, 11.856], [-6.003, 3.955, 11.836], [-14.29, 3.921, 11.546], [-6.016, 0.241, 11.941], [-14.356, 0.315, 12.013], [-3.816, 6.142, 12.123], [-12.322, 6.167, 11.489], [-3.142, 8.722, 14.337], [-3.225, 3.2, 14.295], [-5.79, 0.745, 13.953], [-3.183, 5.999, 14.119], [-5.813, 3.512, 13.843], [-8.115, 2.091, 13.957], [-10.374, 0.68, 14.333], [-5.766, 6.212, 14.512], [-8.073, 4.846, 14.369], [-10.364, 3.438, 14.367], [-12.647, 2.036, 14.345], [-14.898, 0.614, 14.064], [-8.077, 7.534, 14.356], [-10.369, 6.15, 14.366], [-12.661, 4.737, 14.392], [-14.952, 3.375, 14.298], [-0.84, 1.981, 13.924], [-12.656, 7.443, 14.413], [-14.975, 6.059, 14.346], [-0.884, 4.661, 14.214], [-0.86, 7.373, 14.262], [-1.78, 8.365, 16.697], [-1.759, 2.872, 16.569], [-4.147, 1.349, 16.681], [-1.816, 5.624, 16.594], [-4.122, 4.058, 16.645], [-6.463, 2.387, 16.168], [-8.8, 0.83, 16.647], [-4.106, 6.793, 16.634], [-6.516, 5.028, 16.778], [-8.805, 3.494, 16.708], [-11.164, 1.992, 16.71], [-13.54, 0.474, 16.702], [-6.457, 7.875, 16.671], [-8.827, 6.265, 16.738], [-11.171, 4.719, 16.745], [-13.537, 3.176, 16.719], [-15.863, 1.63, 16.424], [-11.173, 7.46, 16.742], [-13.543, 5.922, 16.737], [-15.891, 4.384, 16.702], [-15.877, 7.136, 16.7], [-0.282, 0.129, 19.017], [-0.282, 2.858, 19.017], [-2.625, 1.298, 19.017], [-0.282, 5.587, 19.017], [-2.625, 4.028, 19.017], [-4.969, 2.468, 19.017], [-7.313, 0.908, 19.017], [-2.625, 6.757, 19.017], [-4.969, 5.197, 19.017], [-7.313, 3.638, 19.017], [-9.656, 2.078, 19.017], [-12.0, 0.519, 19.017], [-4.969, 7.926, 19.017], [-7.313, 6.367, 19.017], [-9.656, 4.807, 19.017], [-12.0, 3.248, 19.017], [-14.344, 1.688, 19.017], [-9.656, 7.536, 19.017], [-12.0, 5.977, 19.017], [-14.344, 4.417, 19.017], [-14.344, 7.146, 19.017], [-3.407, 8.056, 21.284], [-3.407, 2.598, 21.284], [-5.75, 1.038, 21.284], [-3.407, 5.327, 21.284], [-5.75, 3.768, 21.284], [-8.094, 2.208, 21.284], [-10.438, 0.648, 21.284], [-5.75, 6.497, 21.284], [-8.094, 4.937, 21.284], [-10.438, 3.378, 21.284], [-12.781, 1.818, 21.284], [-15.125, 0.259, 21.284], [-8.094, 7.666, 21.284], [-10.438, 6.107, 21.284], [-12.781, 4.547, 21.284], [-15.125, 2.988, 21.284], [-1.063, 1.428, 21.284], [-12.781, 7.276, 21.284], [-15.125, 5.717, 21.284], [-1.063, 4.157, 21.284], [-1.063, 6.887, 21.284]]}, "structure_relaxed_by_DFT": {"cell_angstrom": [[0.0, 8.187, 0.0], [-16.406, 0.0, 0.0], [0.0, 0.0, 26.784]], "elements": ["Sr", "Sr", "Sr", "Sr", "O", "O", "O", "O", "O", "O", "O", "O", "Sr", "Sr", "Sr", "Sr", "O", "O", "O", "O", "O", "O", "O", "O", "Zr", "Zr", "Zr", "Zr", "Zr", "Zr", "Zr", "Zr", "O", "O", "O", "O", "O", "O", "O", "O", "Sr", "Sr", "Sr", "Sr", "O", "O", "O", "O", "O", "O", "O", "O", "Sr", "Sr", "Sr", "Sr", "O", "O", "O", "O", "O", "O", "O", "O", "Zr", "Zr", "Zr", "Zr", "Zr", "Zr", "Zr", "Zr", "O", "O", "O", "O", "O", "O", "O", "O", "Pt", "Pt", "Pt", "Pt", "Pt", "Pt", "Pt", "Pt", "Pt", "Pt", "Pt", "Pt", "Pt", "Pt", "Pt", "Pt", "Pt", "Pt", "Pt", "Pt", "Pt", "Pt", "Pt", "Pt", "Pt", "Pt", "Pt", "Pt", "Pt", "Pt", "Pt", "Pt", "Pt", "Pt", "Pt", "Pt", "Pt", "Pt", "Pt", "Pt", "Pt", "Pt", "Pt", "Pt", "Pt", "Pt", "Pt", "Pt", "Pt", "Pt", "Pt", "Pt", "Pt", "Pt", "Pt", "Pt", "Pt", "Pt", "Pt", "Pt", "Pt", "Pt", "Pt", "Pt", "Pt", "Pt", "Pt", "Pt", "Pt", "Pt", "Pt", "Pt", "Pt", "Pt", "Pt", "Pt", "Pt", "Pt", "Pt", "Pt", "Pt", "Pt", "Pt", "Pt"], "positions_angstrom": [[-2.002, 6.142, 5.512], [-10.205, 6.142, 5.512], [-6.499, 6.141, 5.531], [-14.701, 6.141, 5.531], [-3.818, 3.743, 5.502], [-12.02, 3.743, 5.502], [-3.817, 0.35, 5.502], [-12.02, 0.35, 5.502], [-0.202, 4.5, 5.5], [-8.404, 4.5, 5.5], [-0.201, 7.784, 5.501], [-8.404, 7.784, 5.501], [-5.771, 2.047, 5.718], [-13.973, 2.047, 5.718], [-1.976, 2.047, 5.717], [-10.179, 2.047, 5.717], [-7.9, 2.047, 7.051], [-16.103, 2.047, 7.051], [-6.089, 4.44, 7.231], [-14.292, 4.44, 7.231], [-6.089, 7.843, 7.231], [-14.292, 7.843, 7.231], [-3.619, 6.141, 7.321], [-11.822, 6.141, 7.321], [-8.147, 0.014, 7.489], [-16.35, 0.014, 7.489], [-8.147, 4.08, 7.488], [-16.35, 4.08, 7.488], [-4.026, 8.182, 7.489], [-12.229, 8.182, 7.489], [-4.026, 4.1, 7.489], [-12.229, 4.1, 7.489], [-4.418, 2.047, 7.766], [-12.62, 2.047, 7.766], [-1.981, 3.769, 7.832], [-10.184, 3.769, 7.832], [-1.981, 0.325, 7.832], [-10.184, 0.325, 7.832], [-0.16, 6.141, 7.92], [-8.363, 6.141, 7.92], [-6.207, 6.126, 9.408], [-14.297, 6.151, 9.451], [-2.096, 6.138, 9.478], [-10.315, 6.145, 9.576], [-7.791, 3.751, 9.606], [-15.985, 3.686, 9.576], [-7.776, 0.35, 9.615], [-15.99, 0.376, 9.588], [-4.351, 4.465, 9.61], [-12.616, 4.253, 9.595], [-4.381, 7.816, 9.63], [-12.595, 8.024, 9.597], [-1.812, 2.04, 9.678], [-10.102, 2.045, 9.737], [-5.972, 2.056, 9.829], [-14.126, 2.031, 9.775], [-3.832, 2.045, 11.148], [-12.074, 2.037, 11.272], [-1.947, 4.217, 11.0], [-10.179, 4.198, 11.166], [-1.959, 8.047, 11.011], [-10.168, 8.084, 11.186], [-8.02, 6.149, 11.086], [-16.153, 6.126, 11.089], [-3.905, 8.204, 11.567], [-12.205, 8.169, 11.613], [-8.161, -0.068, 11.578], [-16.386, -0.074, 11.535], [-8.176, 4.174, 11.572], [-16.369, 4.146, 11.51], [-3.888, 4.08, 11.556], [-12.216, 4.1, 11.6], [-0.42, 2.027, 11.855], [-8.292, 2.055, 11.84], [-6.002, 3.93, 11.813], [-14.348, 3.686, 11.924], [-6.001, 0.249, 11.916], [-14.345, 0.324, 11.924], [-3.82, 6.132, 12.089], [-12.388, 6.137, 11.474], [-3.097, 8.757, 14.256], [-3.158, 3.225, 14.236], [-5.726, 0.733, 13.951], [-3.142, 6.005, 14.106], [-5.754, 3.493, 13.835], [-8.051, 2.089, 13.953], [-10.315, 0.679, 14.272], [-5.715, 6.205, 14.435], [-8.013, 4.859, 14.298], [-10.306, 3.43, 14.271], [-12.581, 2.027, 14.234], [-14.862, 0.644, 13.986], [-8.015, 7.529, 14.321], [-10.308, 6.148, 14.316], [-12.589, 4.769, 14.325], [-14.851, 3.43, 14.035], [-0.797, 1.992, 13.912], [-12.608, 7.446, 14.342], [-14.922, 6.106, 14.254], [-0.837, 4.682, 14.157], [-0.831, 7.372, 14.184], [-1.713, 8.395, 16.588], [-1.688, 2.895, 16.507], [-4.082, 1.356, 16.598], [-1.752, 5.646, 16.544], [-4.073, 4.07, 16.562], [-6.395, 2.39, 16.135], [-8.748, 0.829, 16.573], [-4.057, 6.813, 16.552], [-6.466, 5.028, 16.678], [-8.765, 3.496, 16.596], [-11.129, 1.986, 16.611], [-13.489, 0.479, 16.615], [-6.405, 7.883, 16.594], [-8.785, 6.255, 16.659], [-11.129, 4.707, 16.646], [-13.496, 3.177, 16.582], [-15.784, 1.661, 16.286], [-11.129, 7.452, 16.648], [-13.496, 5.918, 16.642], [-15.813, 4.388, 16.537], [-15.819, 7.154, 16.602], [-0.248, 0.151, 18.906], [-0.248, 2.88, 18.906], [-2.592, 1.32, 18.906], [-0.248, 5.609, 18.906], [-2.592, 4.049, 18.906], [-4.935, 2.49, 18.906], [-7.279, 0.93, 18.906], [-2.592, 6.779, 18.906], [-4.935, 5.219, 18.906], [-7.279, 3.66, 18.906], [-9.622, 2.1, 18.906], [-11.966, 0.54, 18.906], [-4.935, 7.948, 18.906], [-7.279, 6.389, 18.906], [-9.622, 4.829, 18.906], [-11.966, 3.27, 18.906], [-14.31, 1.71, 18.906], [-9.622, 7.558, 18.906], [-11.966, 5.999, 18.906], [-14.31, 4.439, 18.906], [-14.31, 7.168, 18.906], [-3.373, 8.078, 21.173], [-3.373, 2.62, 21.173], [-5.716, 1.06, 21.173], [-3.373, 5.349, 21.173], [-5.716, 3.79, 21.173], [-8.06, 2.23, 21.173], [-10.404, 0.67, 21.173], [-5.716, 6.519, 21.173], [-8.06, 4.959, 21.173], [-10.404, 3.4, 21.173], [-12.747, 1.84, 21.173], [-15.091, 0.28, 21.173], [-8.06, 7.688, 21.173], [-10.404, 6.129, 21.173], [-12.747, 4.569, 21.173], [-15.091, 3.01, 21.173], [-1.029, 1.45, 21.173], [-12.747, 7.298, 21.173], [-15.091, 5.739, 21.173], [-1.029, 4.179, 21.173], [-1.029, 6.908, 21.173]]}, "run_times": ["search of a film's placings with PET-MAD (164 atoms): 226 s on 16 vCPUs (AMD EPYC).", "r²SCAN+rVV10 relaxation of a slab, 5 runs (80 to 164 atoms): 129 to 1,309 s each on 16 vCPUs (AMD EPYC, Intel Xeon).", "r²SCAN+rVV10 levels of a slab (164 atoms): 125 s on 16 vCPUs (AMD EPYC)."]}